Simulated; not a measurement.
{"formula": "CaSn2O5", "space_group": "Cmcm", "property": "lattice thermal conductivity", "of": {"temperature_K": 300}, "method": {"name": "the phonons' Boltzmann equation with three-phonon, four-phonon and isotope scattering, and wave-like tunnelling between branches, on forces from r²SCAN", "program": "The DFT code, phono3py 4.13 and FourPhonon 1.3, with our own scripts for the force constants", "known_error": "In our test of r²SCAN near 300 K on 44 crystals that are bonded in three dimensions, it lay typically 13% above single crystals' measured values and 50% above polycrystals', and one in ten was off by a factor of 2."}, "notes": ["The crystal is taken as perfectly ordered, and any mixing of its elements on one kind of site, as in a solid solution, would usually lower the conductivity, and greatly if their masses differ widely.", "The conductivity is a mean over directions, for the perfect lattice as it is at 0 K, whether or not that survives to this temperature.", "The force constants were fitted to the forces in 86 randomly displaced supercells, with Born charges found by perturbation theory with r²SCAN.", "The strongest bonds set the cubic forces' share, which says little of a loosely held atom.", "The carriers' medians are weighted by the heat that each mode carries, and that of the free path needn't be the product of the other two. These medians follow whichever modes still carry the heat, so more scattering can raise them.", "Branches are counted from the lowest at each wavevector.", "The phonons' mesh has 550 wavevectors, and a listed mode's share of the heat is that of all its equivalent wavevectors together. The modes nearest Γ also stand for the longer waves that the mesh misses, so their shares, and those of the lowest frequencies, depend on the mesh. The four-phonon rates are sampled at random, so the lifetime and share of a mode that is scattered mostly that way can be far off.", "Tunnelling between branches is in the conductivity, and is left out of the shares of the heat and of the medians.", "An element's sites are numbered in the order in which the structure lists them.", "Wavevectors q are in the reciprocal axes of the conventional cell.", "The values leave out spin–orbit coupling.", "The remaining notes are on the crystal's structure and ground state.", "The gap of an oxide of Zn, Cd, In or tetravalent Sn in r²SCAN is often half the real one."], "structure": {"cell": {"a": 3.946, "b": 10.77, "c": 10.73}, "sites": [["Ca", "4c", 0, 0.1931, 0.25], ["Sn", "8f", 0, 0.1321, 0.5629], ["O", "4c", 0, 0.8034, 0.25], ["O", "8f", 0, 0.0475, 0.1088], ["O", "8f", 0, 0.3068, 0.0524]], "relaxed_in": "r²SCAN", "starting_structure": "a calculated one from the Alexandria database"}, "values": {"conductivity_W_per_m_K": 4.9, "conductivity_by_axis_W_per_m_K": {"a": 5.9, "b": 4.1, "c": 4.6}, "isotopically_pure_conductivity_W_per_m_K": 4.9, "conductivity_in_100_nm_grains_W_per_m_K": 3.6, "conductivity_by_axis_within_one_100_nm_grain_W_per_m_K": {"a": 4.5, "b": 2.8, "c": 3.6}, "frequency_below_which_heat_is_carried_in_100_nm_grains_cm-1": {"50%": 98, "90%": 370}, "percent_of_heat_by_the_lowest_three_branches_in_100_nm_grains": 46, "lattice_thermal_diffusivity_mm2_per_s": 2.2, "isochoric_heat_capacity_MJ_per_m3_K": 2.24, "heat_carriers": {"median_free_path_nm": 20, "median_speed_km_per_s": 2.7, "median_lifetime_ps": 5.9, "percent_of_heat_capacity_that_carries_half_the_heat": 1.3}, "frequency_below_which_heat_is_carried_cm-1": {"50%": 70, "90%": 298}, "percent_of_heat_by_frequency_cm-1": {"0 to 50": 35, "50 to 100": 28, "100 to 150": 10, "150 to 200": 8, "200 to 250": 6, "250 to 300": 4, "300 to 350": 2, "350 to 400": 2, "400 to 450": 2, "over 450": 4}, "percent_of_heat_by_branch": {"1": 28, "2": 15, "3": 16, "4": 6, "5": 1, "6": 1, "7 to 48": 33}, "modes_that_carry_the_most_heat": [{"branch": 1, "at": "q = (1/11, 0, 0)", "equivalent_wavevectors": 2, "frequency_cm-1": 19, "speed_km_per_s": 2.6, "lifetime_ps": 230, "percent_of_heat": 5.0}, {"branch": 2, "at": "q = (0, 1/5, 1/5)", "equivalent_wavevectors": 4, "frequency_cm-1": 32, "speed_km_per_s": 3.5, "lifetime_ps": 85, "percent_of_heat": 4.6}, {"branch": 1, "at": "q = (0, 1/5, 0)", "equivalent_wavevectors": 2, "frequency_cm-1": 15, "speed_km_per_s": 2.3, "lifetime_ps": 240, "percent_of_heat": 3.1}, {"branch": 3, "at": "q = (1/11, 0, 0)", "equivalent_wavevectors": 2, "frequency_cm-1": 47, "speed_km_per_s": 5.9, "lifetime_ps": 20, "percent_of_heat": 2.3}, {"branch": 3, "at": "q = (0, 0, 1/5)", "equivalent_wavevectors": 2, "frequency_cm-1": 40, "speed_km_per_s": 6.4, "lifetime_ps": 20, "percent_of_heat": 2.0}, {"branch": 3, "at": "q = (0, 1/5, 1/5)", "equivalent_wavevectors": 4, "frequency_cm-1": 60, "speed_km_per_s": 6.5, "lifetime_ps": 10, "percent_of_heat": 2.0}, {"branch": 3, "at": "q = (1/11, 1/5, 0)", "equivalent_wavevectors": 4, "frequency_cm-1": 61, "speed_km_per_s": 6.0, "lifetime_ps": 9.2, "percent_of_heat": 1.6}, {"branch": 3, "at": "q = (0, 1/5, 0)", "equivalent_wavevectors": 2, "frequency_cm-1": 42, "speed_km_per_s": 6.7, "lifetime_ps": 14, "percent_of_heat": 1.6}], "heat_capacity_weighted_anharmonic_linewidth_percent_of_frequency": 3.1, "that_linewidth_without_four_phonon_scattering_percent": 2.0, "cubic_forces_at_classical_thermal_displacements_percent_of_harmonic": 14, "four_phonon_percent_of_heat_carrying_phonons_scattering": 20, "tunnelling_percent_of_conductivity": 8}, "ground_state": {"method": "r²SCAN", "program": "dft", "energy_above_hull_meV_per_atom": 98, "magnetic_order": "none"}, "notes_on_the_results": {"notes": ["The conductivity would be 39% higher without four-phonon scattering, and 1% lower in the relaxation-time approximation.", "Our own correction for the longest sound waves, which phono3py's mesh samples poorly, gives 12% of the conductivity.", "The grains' walls are taken to scatter every phonon. The conductivity in grains includes 0.38 W/(m K) of tunnelling, which was calculated again with the walls' scattering added to the modes' widths. The values by axis within one grain include tunnelling.", "Tunnelling isn't calculated again for the mean values without four-phonon scattering and with one isotope of each element, but is held at 0.38 W/(m K).", "By the fitted force constants, the lowest optical mode at Γ is 76 cm⁻¹, moving the atoms mostly along a, with 77% of its kinetic energy on Sn and 23% on O (15% on O2); and the lowest mode of the waves that double the cell, at q = (0, 0, 1/2), is 41 cm⁻¹, moving the atoms mostly along a, with 61% of its kinetic energy on Sn, 28% on O (17% on O2) and 10% on Ca. A mode can be low because its atoms are heavy, so these shares needn't show which atom is held most loosely.", "A separate calculation of its harmonic spectrum, by frozen waves, found no imaginary mode at its own wavevectors.", "The remaining notes are on the crystal's structure and ground state.", "Another structure of this formula, one built by analogy in space group P-1, lies 29 meV per atom below the crystal."]}, "run_times": {"this_property": ["Drawing of randomly displaced supercells: 2 s on 4 vCPUs (AMD EPYC).", "r²SCAN single point, 16 runs: from 18 s (80 atoms, 2 k-points) to 24 s (64 atoms, 4 k-points) on 4 vCPUs (AMD EPYC), summing to 5.7 min.", "r²SCAN single point, 74 runs: from 6 s (64 atoms, 6 k-points) to 25 s (80 atoms, 12 k-points) on 16 vCPUs (AMD EPYC), summing to 16 min.", "r²SCAN DFPT permittivity and Born charges with their ground state (16 atoms, 80 k-points, further k-points of its own for the field's response): 20 s on 16 vCPUs (AMD EPYC).", "phono3py and FourPhonon, phonon Boltzmann transport with three-phonon scattering and randomly sampled four-phonon processes, after a fit of force constants to given forces (16 atoms, 550 three-phonon q-points): 3.6 min on 16 vCPUs (AMD EPYC).", "Together these used 5.6 vCPU-hours."]}}